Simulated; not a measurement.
{"formula": "Ba6RhAgAu", "space_group": "P-31c", "property": "plasma frequency and Fermi velocity", "method": {"name": "r²SCAN", "program": "The DFT code and BoltzTraP2 26.3.1", "known_error": "In our tests on 28 metals, its plasma frequencies missed the measured ones by 13% in the median and were mostly too high, most of all in the magnets Fe and FeSn, at 1.7 and 2.6 times the measured."}, "notes": ["BoltzTraP2 interpolated the bands from 1700 irreducible k-points. The sums over the Fermi surface are at 300 K, without spin–orbit coupling. The plasma frequency is Drude's, unscreened. All electrons are taken to have one mean free path λ, which isn't calculated. Correlations that make electrons heavier are left out."], "structure": {"cell": {"a": 8.016, "c": 15.219}, "sites": [["Ba", "12i", 0.0198, 0.3542, 0.1335], ["Rh", "2c", "1/3", "2/3", 0.25], ["Ag", "2b", 0, 0, 0], ["Au", "2d", "2/3", "1/3", 0.25]], "relaxed_in": "r²SCAN", "starting_structure": "a calculated one from the Alexandria database"}, "values": {"plasma_frequency_eV": 2.04, "rms_fermi_velocity_1e5_m_per_s": 3.53, "resistivity_times_mean_free_path_1e-16_ohm_m2": 44.0, "lowest_plasma_frequency_eV": 2.02, "highest_plasma_frequency_eV": 2.1, "resistivity_times_mean_free_path_along_best_axis_1e-16_ohm_m2": 39.9, "resistivity_times_mean_free_path_along_worst_axis_1e-16_ohm_m2": 46.5}, "ground_state": {"method": "r²SCAN", "program": "dft", "energy_above_hull_meV_per_atom": 17, "magnetic_order": "none"}, "notes_on_the_results": {"notes": ["The plasma frequency is 2.02 eV in the ab plane and 2.10 along c, with a root mean square of 2.04. On their own k-mesh, these sums have 0.60 states per eV and atom at the Fermi level.", "The resistivity times λ is 46.5 × 10⁻¹⁶ Ω m² in the ab plane and 39.9 along c, with a harmonic mean of 44.0."]}, "run_times": {"this_property": ["r²SCAN single point with band energies, 12 runs (18 atoms, 75 k-points): from 23 s (bands at 17 k-points) to 2.6 min (bands at 850 k-points) on 16 vCPUs (AMD EPYC), summing to 17 min.", "BoltzTraP2, band interpolation and Boltzmann transport, 6 runs (18 atoms): from 2 s (11 bands, 17 irreducible k-points) to 27 s (12 bands, 1,700 irreducible k-points) on 4 vCPUs (AMD EPYC), summing to 40 s.", "Together these used 4.6 vCPU-hours."]}}